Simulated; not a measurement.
{"formula": "C12H14Cl2N2Sn", "space_group": "P2_1/c", "property": "band gap", "method": {"name": "HSE06, without phonons or spin–orbit coupling, but for the values that name the coupling", "program": "dft", "known_error": "In our tests on 150 semiconductors to which it gave 1 to 4 eV, HSE06 missed the measured gap by 0.3 eV on average, and was up to about 1 eV too narrow in ionic ones."}, "notes": ["HSE06's band edges were sought on its k-mesh, at points where the ground state's bands lie at or near their edges, and where its own levels pointed to a narrower gap. So a place that symmetry doesn't fix is usually taken from those bands, and is only rough.", "The change that spin–orbit coupling makes to the gap is from HSE06 made self-consistent with it.", "Coordinates of k are in the reciprocal axes of the conventional cell."], "structure": {"cell": {"a": 6.328, "b": 10.01, "c": 10.642, "beta": 97.48}, "sites": [["N", "4e", 0.1871, 0.2065, 0.9944], ["H", "4e", 0.0519, 0.2142, 0.6438], ["H", "4e", 0.1294, 0.5047, 0.7512], ["H", "4e", 0.2001, 0.6587, 0.6822], ["H", "4e", 0.2628, 0.0071, 0.6557], ["H", "4e", 0.3545, 0.5116, 0.6655], ["H", "4e", 0.3393, 0.1435, 0.8455], ["H", "4e", 0.4443, 0.6546, 0.1622], ["Sn", "2a", 0, 0, 0], ["C", "4e", 0.1678, 0.1966, 0.579], ["C", "4e", 0.1955, 0.5504, 0.6721], ["C", "4e", 0.2864, 0.0803, 0.5838], ["C", "4e", 0.3252, 0.2248, 0.911], ["C", "4e", 0.4335, 0.0607, 0.4981], ["C", "4e", 0.4487, 0.1616, 0.409], ["Cl", "4e", 0.2673, 0.6178, 0.373]], "relaxed_in": "r²SCAN+rVV10", "starting_structure": "a measured one from the Crystallography Open Database"}, "values": {"band_gap_eV": 3.58, "gap_type": "indirect", "valence_top_at": "near k = (0.13, 0, −0.24)", "conduction_bottom_at": "zone-boundary point k = (0.5, 0, 0)", "least_direct_gap_eV": 3.62, "least_direct_gap_at": "zone-boundary point k = (0.5, 0, 0)", "band_gap_with_spin_orbit_eV": 3.58, "least_direct_gap_with_spin_orbit_eV": 3.62}, "ground_state": {"method": "r²SCAN+rVV10", "program": "dft", "energy_above_hull_meV_per_atom": 188, "band_gap_eV": 2.76, "band_gap_with_spin_orbit_eV": 2.75, "magnetic_order": "none"}, "run_times": {"this_property": ["HSE06 single point with band energies (62 atoms, 16 k-points, bands at 5 k-points): 55 s on 32 vCPUs (AMD EPYC).", "HSE06 single point with band energies (62 atoms, 6 k-points, bands at 2 k-points): 32 s on 16 vCPUs (AMD EPYC).", "HSE06+SOC single point with band energies (62 atoms, 6 k-points, bands at 2 k-points): 2.6 min on 32 vCPUs (Intel Xeon).", "Together these used 2.0 vCPU-hours."]}}